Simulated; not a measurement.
{"formula": "FeC4PH12Br4", "space_group": "F-43m", "property": "magnetic ordering temperature, exchange couplings and magnons", "method": {"name": "r²SCAN+rVV10 fit to collinear orders' energies, with a classical Monte Carlo", "program": "The DFT code and UppASD 6.0.2", "known_error": "On insulators in our tests, it came within a quarter of the measured ordering temperature for 8 of 17, and was mostly too high."}, "notes": ["The couplings are from the energies of collinear orders, with the relaxed crystal held. 4 runs were made, in cells of up to 44 atoms. The k-meshes have 25 to 27 points.", "The Curie–Weiss temperature is much rougher than an ordering temperature, and can have the wrong sign where couplings compete.", "A coupling's neighbours are the number of such pairs that an atom of its first site has, on average.", "With the same couplings, quantum spins S would have mean-field and Curie–Weiss temperatures (S + 1)/S times as large as these classical ones.", "For Cr, Mn, Fe and Ni, r²SCAN's couplings are about 1.2 to 2.2 times too strong (judging by Alaei et al., arXiv:2504.15764). Classical spins order too low, which partly hides that in the temperature.", "The remaining notes are on the crystal's structure and ground state.", "Without a U, the gap in r²SCAN+rVV10 of a compound with moments on an open d shell can be several times too narrow.", "r²SCAN+rVV10 can choose the wrong magnetic order, or give one to a crystal that really has none."], "caution": "Some of these results are doubtful; see the notes after them.", "structure": {"cell": {"a": 10.947}, "sites": [["Fe", "4a", 0, 0, 0], ["C", "16e", 0.4058, 0.4058, 0.4058], ["P", "4b", 0.5, 0.5, 0.5], ["H", "48h", 0.1515, 0.1515, 0.4638], ["Br", "16e", 0.8763, 0.8763, 0.8763]], "relaxed_in": "r²SCAN+rVV10", "starting_structure": "a calculated one from the Materials Project"}, "values": {"neel_temperature_K": null, "mean_field_temperature_K": 29, "curie_weiss_temperature_K": -88, "model_keeps_the_order": true, "magnon_bandwidth_meV": 6.1, "fastest_magnon_speed_km_per_s": 5.1, "mean_spins_with_what_they_induce_μB": {"Fe": 5.0}, "chief_couplings": [{"pair": "Fe–Fe", "distance_Å": 7.74, "neighbours": 12, "spins": "67% opposed", "J_meV": -1.9}]}, "ground_state": {"method": "r²SCAN+rVV10", "program": "dft", "energy_above_hull_meV_per_atom": 0, "magnetic_order": "antiferromagnetic"}, "notes_on_the_results": {"notes": ["They are fitted to E = −Σ J e·e over pairs of unit vectors, so a positive J favours parallel spins. There is 1 coupling, out to 7.7 Å, which takes in those of longer bonds. The fit misses the energies by 0.03 meV per spin, where those energies span 15 meV per spin.", "All of one atom's couplings add up to: Fe +7.61 meV. In such a sum each counts as positive where it favours this order. In the model, parallel spins lie 15 meV per spin above this order, with the structure held.", "In the model this order is stable against every small turn, so no spiral, canting or other order lies lower.", "In a classical Monte Carlo (UppASD) it orders at 9.9 K, against 29 K in mean field. In two directions or three the order has next to no stiffness against a slow twist, since its couplings are weak there, or cancel. The Monte Carlo's figure then rests on what little holds the order together, and on the shape of the sample that was simulated, so it isn't given as a value. Whether and where the real crystal orders would also depend on quantum fluctuations and on the anisotropy, which is left out.", "The magnons are from linear spin-wave theory without anisotropy. The long waves' speed in the slowest direction couldn't be settled."]}, "run_times": {"this_property": ["r²SCAN+rVV10 single point, 4 runs (44 atoms, spin-polarised): from 9 s to 15 s (both of those: 25 k-points) on 16 vCPUs (AMD EPYC), summing to 49 s.", "UppASD, classical Heisenberg Monte Carlo temperature scan with the model's ground state and spin waves (2 spins and 12 couplings per cell, supercells of some thousands of spins): 30 s on 16 vCPUs (AMD EPYC).", "Together these used 21 vCPU-minutes."]}}